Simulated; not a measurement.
{"formula": "RbBaCrH6", "space_group": "F-43m", "property": "relaxed structure and formation energy", "method": {"name": "r²SCAN", "program": "dft", "known_error": "On compounds other than oxides and halides in our tests, it missed measured formation enthalpies by 0.06 eV per atom and volumes by 1.6% on average. Its competing phases and elements may have used any of our builds. Put on one zero, their energies agreed within 0.13 meV per atom in nine of ten, but about one magnetic run in fifty ended in another state."}, "notes": ["A learned potential took the relaxation's first steps, and DFT finished it. No distortion of lower symmetry was looked for, except any that an order of spins or orbitals brings, so the crystal may be unstable against one.", "The hull is built from a list of measured and predicted phases of these elements, in the same method. Most of those were relaxed by a learned potential and then loosely by DFT, which in a few left the potential's cell as it was.", "In our tests the cohesive energies of 22 transition metals missed by 0.4 eV per atom on average, and a compound carries its elements' errors in proportion.", "The formation energy leaves out zero-point energy, which matters with so much hydrogen.", "The formation energy is relative to bcc Rb, bcc Ba, antiferromagnetic bcc Cr and H₂ molecules.", "Our list of phases has no other structure of this formula, so none was compared.", "Its gap is called direct or indirect in the zone of the magnetic cell, which is twice as large as the crystal's primitive cell and folds its bands.", "r²SCAN can choose the wrong magnetic order, or give one to a crystal that really has none."], "caution": "Some of these results are doubtful; see the notes after them.", "values": {"formation_energy_eV_per_atom": -0.407, "energy_above_hull_meV_per_atom": 0, "cohesive_energy_eV_per_atom": 2.66, "band_gap_eV": 3.25, "gap_is_direct": false, "least_direct_gap_eV": 3.29, "density_g_per_cm3": 3.41, "volume_Å3_per_atom": 15.2, "magnetic_order": "antiferromagnetic", "kind_of_order_is_decided_in_this_method": true, "net_moment_μB_per_formula_unit": 0.0, "dimensions_of_bonding": 3, "is_polar": false, "nearest_neighbours_Å": {"Cr–H": 1.74, "Ba–H": 2.91, "Rb–H": 2.91}, "neighbours": {"Rb": "12 H at 2.91 Å [distorted RbH₁₂ cuboctahedron]", "Ba": "12 H at 2.91 Å [distorted BaH₁₂ cuboctahedron]", "Cr": "6 H at 1.74 Å [CrH₆ octahedron]", "H": "1 Cr at 1.74 Å, 2 Rb at 2.91 Å and 2 Ba at 2.91 Å"}, "shortest_distances_of_other_pairs_Å": {"Rb–Cr": 3.54, "Ba–Cr": 3.54}, "lowest_mixture_of_other_formulas": [{"formula": "Ba2CrH7", "space_group": "C2/c", "share_of_atoms": 0.37, "formation_energy_eV_per_atom": -0.486, "structure_is_by_analogy": true}, {"formula": "Rb3CrH6", "space_group": "Fm-3m", "share_of_atoms": 0.37, "formation_energy_eV_per_atom": -0.279, "structure_is_from": "Alexandria"}, {"formula": "BaCrH5", "space_group": "Pnma", "share_of_atoms": 0.259, "formation_energy_eV_per_atom": -0.383, "structure_is_by_analogy": true}], "energy_above_that_mixture_meV_per_atom": -24}, "structure": {"cell": {"a": 8.179}, "sites": [["Rb", "4a", 0, 0, 0], ["Ba", "4b", 0.5, 0.5, 0.5], ["Cr", "4c", 0.25, 0.25, 0.25], ["H", "24g", 0.0379, 0.25, 0.25]], "relaxed_in": "r²SCAN", "before_relaxation": {"source": "a calculated one, made by putting other elements into a structure from the Materials Project or the Crystallography Open Database and relaxing it with the learned potential PET-OMat", "space_group": "F-43m", "cell": {"a": 8.279}, "sites": [["Rb", "4a", 0, 0, 0], ["Ba", "4b", 0.5, 0.5, 0.5], ["Cr", "4c", 0.25, 0.25, 0.25], ["H", "24g", 0.0395, 0.25, 0.25]]}}, "notes_on_the_results": {"notes": ["Through its 12 H, Ba shares faces with 4 Cr, and corners with 12 Ba. Through its 6 H, Cr shares faces with 4 Ba. That count leaves out Rb.", "Without a U, the gap in r²SCAN of a compound with moments on an open d shell can be several times too narrow."]}, "run_times": {"relaxation_and_ground_state": ["r²SCAN single point, 7 runs: from 11 s (9 atoms, 4×4×4 k-mesh, spin-polarised) to 30 s (18 atoms, 32 k-points, spin-polarised, light settings) on 4 vCPUs (Intel Xeon), summing to 1.9 min.", "r²SCAN single point (18 atoms, 216 k-points, spin-polarised): 17 s on 16 vCPUs (Intel Xeon).", "r²SCAN relaxation (9 atoms, 4×4×4 k-mesh, spin-polarised, 5 steps): 18 s on 4 vCPUs (Intel Xeon).", "r²SCAN single point with band energies, 2 runs (18 atoms, 216 k-points, spin-polarised): 24 s (bands at 66 k-points) and 27 s (bands at 38 k-points) on 16 vCPUs (Intel Xeon).", "Together these used 27 vCPU-minutes."]}}